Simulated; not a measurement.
{"formula": "Cs2Ti2S9", "space_group": "R3", "property": "refractive index and optical absorption", "method": {"name": "r²SCAN+rVV10 by independent particles, moved to HSE06's gap, without excitons, local fields, phonons or spin–orbit coupling", "program": "dft", "known_error": "In our tests on 54 crystals with direct gaps over 1.2 eV, it missed the refractive index measured below the gap by 3% on average, while Abbe numbers were about a quarter too high, and absorption near the edge was often only half the measured."}, "notes": ["The onsets share the error of HSE06's gap. In our tests on 150 semiconductors to which it gave 1 to 4 eV, HSE06 missed the measured gap by 0.3 eV on average, and was up to about 1 eV too narrow in ionic ones.", "The remaining notes are on the crystal's structure and ground state.", "The gap in r²SCAN+rVV10 is typically 20 to 30% too narrow, by our tests."], "caution": "Some of these results are doubtful; see the notes after them.", "structure": {"cell": {"a": 13.528, "c": 19.827}, "sites": [["Cs", "3a", 0, 0, 0], ["Cs", "3a", 0, 0, 0.2342], ["Cs", "3a", 0, 0, 0.5725], ["Cs", "9b", 0.0158, 0.642, 0.4328], ["Ti", "9b", 0.0199, 0.3786, 0.8827], ["Ti", "9b", 0.0201, 0.3418, 0.0455], ["S", "9b", 0.0091, 0.1781, 0.7118], ["S", "9b", 0.0161, 0.4815, 0.6172], ["S", "9b", 0.0244, 0.2013, 0.8792], ["S", "9b", 0.0397, 0.4674, 0.302], ["S", "9b", 0.0573, 0.2453, 0.4693], ["S", "9b", 0.0738, 0.5226, 0.9672], ["S", "9b", 0.1373, 0.4684, 0.7871], ["S", "9b", 0.1603, 0.7755, 0.2352], ["S", "9b", 0.1815, 0.0625, 0.4072]], "relaxed_in": "r²SCAN+rVV10", "starting_structure": "a measured one from the Crystallography Open Database"}, "values": {"refractive_index_at_long_wavelengths": 2.35, "electronic_permittivity": 5.54, "refractive_index_at_589_nm": 2.63, "refractive_index_at_589_nm_by_polarisation": {"across c": 2.46, "along c": 2.96}, "birefringence_at_long_wavelengths": 0.268, "birefringence_at_589_nm": 0.503, "abbe_number": null, "onset_of_direct_absorption_at_1_per_μm_eV": 2.02, "onset_above_band_gap_eV": 0.01, "onset_of_direct_absorption_at_10_per_μm_eV": 2.07, "direct_absorption_at_589_nm_per_μm": 12, "efficiency_of_an_ideal_solar_cell_0.5_μm_thick_by_direct_absorption_percent": 22.0}, "ground_state": {"method": "r²SCAN+rVV10", "program": "dft", "energy_above_hull_meV_per_atom": 4, "magnetic_order": "none"}, "notes_on_the_results": {"notes": ["Every transition is moved up by 0.77 eV, which makes the least direct gap 2.02 eV, as in HSE06. That is also its band gap.", "The transition across r²SCAN+rVV10's least direct gap, at Γ, is weak: its Kane energy 2|p|²/m is 0.27 eV, as a mean over polarisations (0.00 across c and 0.82 along c). The first transition at that point whose mean Kane energy is 1 eV or more lies 2.15 eV higher. But absorption is strong just above that gap, so the transition across the least direct gap doesn't describe the edge.", "Some polarisation reaches 1 per μm at 2.02 eV, and at 2.42 eV all of them do, a spread of 0.40 eV. By axis, it is first reached at 2.42 eV across c and 2.02 eV along c.", "Up to 9 eV, the mean ε₂, smoothed by 0.1 eV, has 5 peaks, of which the lowest in energy and the most prominent are 1.7 at 2.1 eV, 5.5 at 4.5 eV, 5.3 at 5.7 eV and 4.5 at 8.6 eV.", "Light of 589 nm lies above the direct gap, so the index there is the real part of a complex one, which we haven't tested and which can change fast with the wavelength. The mean index rises by 0.0292 from 656 to 486 nm, for an Abbe number of 54.2, which doesn't count, since the crystal absorbs at or near those wavelengths.", "The mean indices, the absorption, its onsets and the efficiency are from n and k averaged over the three principal polarisations, whose permittivities are the eigenvalues of the complex tensor. The electronic permittivity is the mean of those eigenvalues in the static limit, and so needn't be the mean index squared. At 589 nm the three polarisations have indices of 2.46, 2.46 and 2.96, and coefficients 4πk/λ of 0.04, 0.04 and 37 per μm. Where the polarisations differ much, a real film or powder can be far from their mean, depending on its grains' size and orientation.", "Sunlight (AM1.5G) offers 14.2 mA/cm² above the band gap of 2.02 eV, of which a film 500 nm thick on a mirror, with no reflection at its front, absorbs 13.9. With only the radiative loss of a perfect absorber with that gap, a film's efficiency would be 22.0%."]}, "run_times": {"this_property": ["HSE06 single point with band energies (39 atoms, 2×2×2 k-mesh, bands at 3 k-points): 64 s on 32 vCPUs (AMD EPYC).", "r²SCAN+rVV10 single point with independent-particle optics (39 atoms, 3×3×3 k-mesh, 361 bands, k·p interpolation between the k-points): 71 s on 16 vCPUs (AMD EPYC).", "r²SCAN+rVV10 single point with independent-particle optics (39 atoms, 3×3×3 k-mesh, 1 k-point for the optics, 89 empty bands): 70 s on 16 vCPUs (AMD EPYC).", "Together these used 72 vCPU-minutes."]}}